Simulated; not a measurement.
{"formula": "BaSr(O2)2", "space_group": "C2/m", "property": "surface energy and band edges", "of": {"face": "(0 1 0)", "termination": "BaSrO4, with BaSrO4 at 2.60 Å beneath it as cut"}, "method": {"name": "r²SCAN on a slab, with HSE06 for the band edges that are marked so", "program": "dft", "known_error": "In our tests on ten faces, ionisation energies were on average 0.4 eV off in HSE06 and 0.8 in r²SCAN, and up to 1.1 and 1.7 too low (MgO), and seven faces' affinities 0.3 and 0.4 eV off on average, and up to 0.9 and 1.2; the surface energy is untested."}, "notes": ["The band edges are the crystal's own, and leave out the face's states in the gap.", "The cut breaks 11.1 Ba–O (2.70 Å) and 11.1 Sr–O (2.70 Å) bonds per nm², for the two new faces together.", "The slab is bare and stoichiometric. A learned potential (PET-OMat) chose its cut and starting positions, from which r²SCAN relaxed it, with its middle held. A reconstruction may have been missed.", "The remaining notes are on the crystal's structure and ground state.", "The gap in r²SCAN is typically 20 to 30% too narrow, by our tests."], "structure": {"cell": {"a": 6.689, "b": 5.196, "c": 5.378, "beta": 91.02}, "sites": [["Ba", "2a", 0, 0, 0], ["Sr", "2d", 0, 0.5, 0.5], ["O", "4i", 0.1111, 0, 0.4974], ["O", "4i", 0.3957, 0, 0.044]], "relaxed_in": "r²SCAN", "starting_structure": "a calculated one from the Open Quantum Materials Database", "slab": {"atoms": 42, "thickness_A": 18.2, "surface_cell": {"a": 5.38, "b": 6.69, "gamma": 89.0}}}, "values": {"surface_energy_J_per_m2": 0.51, "ionisation_energy_eV": 3.77, "electron_affinity_eV": 0.26, "ionisation_energy_hse06_eV": 4.54, "electron_affinity_hse06_eV": -0.17, "filled_surface_states_above_valence_top_eV": 0.29, "tensile_surface_stress_averaged_over_directions_N_per_m": 1.4, "outer_atoms_move_out_from_slab_middle_A": {"Ba": 0.03, "Sr": -0.2, "O": {"least": -0.18, "greatest": 0.05}}}, "ground_state": {"method": "r²SCAN", "program": "dft", "energy_above_hull_meV_per_atom": 37, "magnetic_order": "none"}, "run_times": {"this_property": ["The learned potential PET-OMat, first guess at the structure, which DFT may not use (6 atoms): 10 s on 4 vCPUs (AMD EPYC).", "The learned potential PET-OMat, screening and relaxations of candidate slabs, 3 runs (at most 128 atoms): from 65 s (1 face) to 10 min (14 faces) on 16 vCPUs (AMD EPYC), summing to 13 min.", "r²SCAN relaxation in a fixed cell, 6 runs (cell with vacuum): from 12 s (30 atoms, 9 k-points, 5 steps) to 18 s (24 atoms, 16 k-points, 7 steps) on 16 vCPUs (AMD EPYC), summing to 90 s.", "r²SCAN single point, 11 runs: from 6 s (6 atoms, 128 k-points) to 41 s (30 atoms, 16 k-points, cell with vacuum) on 4 vCPUs (AMD EPYC), summing to 3.2 min.", "r²SCAN single point, 2 runs (42 atoms, cell with vacuum): 15 s (12 k-points) and 19 s (16 k-points) on 16 vCPUs (AMD EPYC).", "r²SCAN single point with band energies, 3 runs (cell with vacuum): from 20 s (24 atoms, 25 k-points, bands at 34 k-points) to 49 s (42 atoms, 16 k-points, bands at 28 k-points) on 16 vCPUs (AMD EPYC), summing to 1.8 min.", "r²SCAN single point with band energies (6 atoms, 75 k-points, bands at 1 k-point): 5 s on 4 vCPUs (AMD EPYC).", "HSE06 single point with band energies (6 atoms, 75 k-points, bands at 5 k-points): 9 s on 16 vCPUs (AMD EPYC).", "HSE06 single point, 3 runs (cell with vacuum): from 15 s (18 atoms, 9 k-points) to 24 s (30 atoms, 9 k-points) on 16 vCPUs (AMD EPYC), summing to 60 s.", "Together these used 5.1 vCPU-hours.", "These runs were for 3 cuts of its faces together."]}}